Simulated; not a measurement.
{"reaction": "NbMeF4 → NbF4 + Me", "what": "Loss of Me from tetrafluoro(methyl)niobium as a radical, in the gas", "ligands": {"Me": "methyl"}, "about": "Each species is calculated as one uncharged molecule in vacuum, in its lowest form found, whatever its form in a real solid, liquid or vapour. Molecules are chosen to fill series, and some have never been made.", "series": ["Loss of X from NbF4X as a radical, in the gas", "Loss of Me from NbMeZ4 as a radical, in the gas"], "method": {"program": "The DFT code, in Gaussian basis sets, with all electrons and scalar relativity (X2C).", "structures": "Shapes, conformers and spins were searched with the learned potential OrbMol-v2. The lowest few of each spin were then relaxed in PBE0-D3(BJ), which also gave the harmonic vibrations. That used x2c-TZVPPall on C and H, and the energies' basis on other atoms.", "energies": "Single points on those structures, each with a search for lower electronic states, in x2c-TZVPPall (quadruple zeta from K on) with added diffuse functions, and with no counterpoise correction. Open shells are unrestricted, and so is a singlet where that lowers it. Each species has the spin that is lowest in ωB97M-V, which is the main method. ωB97M(2) is a double hybrid. Its second-order term can fail badly for a partly filled d shell, above all in the first row.", "CCSD(T)": "On restricted Hartree–Fock orbitals, in x2c-TZVPPall, plus MP2's change on going to x2c-QZVPPall with added diffuse functions. Hf to Hg instead have cc-pwCVTZ-PP and cc-pwCVQZ-PP, with core potentials. The valence is correlated, with any shells just under it, and the rest is frozen. It isn't extrapolated to a complete basis.", "thermal_terms": "An ideal gas at 1 bar, of rigid rotors with PBE0-D3(BJ)'s unscaled harmonic vibrations. The entropy of modes under about 100 cm⁻¹ is damped by Grimme's formula. Only one conformer counts, so entropies and free energies of floppy molecules are rough. All the methods share these terms, and the spin–orbit shift.", "charges_and_bond_orders": "Intrinsic charges and spin populations come from the DFT code's own form of intrinsic atomic orbitals, and bond orders are Wiberg–Mayer indices in similar orbitals.", "spin_orbit_coupling": "Its shift is that of self-consistent two-component PBE0, in a triple-zeta basis with spin–orbit core potentials on heavy atoms. A light degenerate radical has its first-order lowering instead, and a free F, Cl or Br atom has its hydride's shift plus that lowering (an atom's from the DFT code's built-in PBE atom)."}, "check_against_measurements": "This reaction counts as unchecked, as the check had too few cases like it. On 30 measured transition metals' bond enthalpies (nearly all to F, Cl or methyl, and none of them to Zr or Hf), ωB97M-V is off by a mean of 18 kJ/mol (4.8%), and passes the marks that were set beforehand.", "check_of_the_search": "Of 139 random reactions that were searched again, with 2.5 times the effort and other random starts, 0 of 263 species and 2 of 32 saddles came out over 4 kJ/mol lower. The largest fall in a barrier was 41 kJ/mol (13%). The reaction enthalpies moved by a mean of 0.1 kJ/mol (0.04%). That leaves out 1 whose repeat hadn't ended.", "products_less_reactants": {"enthalpy_at_298_K_kJ_per_mol": {"ωB97M-V": 227.3, "PBE0-D3(BJ)": 225.9, "r²SCAN-D4": 229.8, "ωB97M(2)": 233.7, "CCSD(T)": 231.8}, "agreement": "The 5 values agree on its sign. They span 8 kJ/mol, or 3% of ωB97M-V's.", "its_parts_kJ_per_mol": {"ωB97M-V electronic energy": 239.4, "spin–orbit shift": -0.2, "PBE0-D3(BJ) zero-point energy": -16.4, "heating to 298 K": 4.4}, "PBE0-D3(BJ)_entropy_at_298_K_J_per_mol_K": 152, "ωB97M-V_Gibbs_energy_at_1_bar_kJ_per_mol": {"298 K": 182, "500 K": 150, "700 K": 118}, "D3(BJ)_dispersion's_part_of_PBE0's_value_kJ_per_mol": 7.0}, "the_broken_bond_in_PBE0-D3(BJ)": {"ligand": "Me", "distances_Å": {"Nb–C": 2.125}, "bond_order": 0.95, "relaxed_force_constant_N_per_m": 220, "ligand's_intrinsic_charge_e": -0.22, "ligand's_Bader_charge_e": -0.3, "electronic_energy_to_part_the_unrelaxed_fragments_kJ_per_mol": 316, "their_relaxation_afterwards_kJ_per_mol": {"the rest": -50, "the ligand": -28}}, "ceilings_on_the_rate": {"method": "A rough ceiling, as no path was searched: the equilibrium constant, times the rate at which the two products would rejoin if every collision of hard spheres 5 Å across did so, and at most kT/h. A barrier to rejoining, a change of spin or the need to line up makes the real rate lower, perhaps by powers of ten. It's the forward rate alone, in the high-pressure limit, so a small molecule at a reactor's pressure can be far slower, and a surface far faster. The rates aren't checked against measurements, and an error of 10 kJ/mol changes one 8-fold at 300 °C. The methods share their entropies, whose error can be tenfold too, and isn't in the spread.", "200 °C": {"log10_of_the_rate_per_s": {"ωB97M-V": -7.0, "PBE0-D3(BJ)": -6.8, "r²SCAN-D4": -7.3, "ωB97M(2)": -7.7, "CCSD(T)": -7.5}, "spread_across_methods_in_powers_of_ten": 0.9, "in_ωB97M-V": {"set_by": "the products' parting", "ΔH_kJ_per_mol": 227, "log10_of_the_prefactor_of_exp(−ΔH/RT)_per_s": 18.1}}, "300 °C": {"log10_of_the_rate_per_s": {"ωB97M-V": -2.6, "PBE0-D3(BJ)": -2.5, "r²SCAN-D4": -2.9, "ωB97M(2)": -3.2, "CCSD(T)": -3.0}, "spread_across_methods_in_powers_of_ten": 0.7, "in_ωB97M-V": {"set_by": "the products' parting", "ΔH_kJ_per_mol": 226, "log10_of_the_prefactor_of_exp(−ΔH/RT)_per_s": 18.0}}, "400 °C": {"log10_of_the_rate_per_s": {"ωB97M-V": 0.4, "PBE0-D3(BJ)": 0.6, "r²SCAN-D4": 0.3, "ωB97M(2)": 0.0, "CCSD(T)": 0.1}, "spread_across_methods_in_powers_of_ten": 0.6, "in_ωB97M-V": {"set_by": "the products' parting", "ΔH_kJ_per_mol": 225, "log10_of_the_prefactor_of_exp(−ΔH/RT)_per_s": 17.9}}}, "species": [{"species": "NbMeF4", "name": "tetrafluoro(methyl)niobium", "formula": "CH3F4Nb", "spin": "singlet", "starts_relaxed": {"by the learned potential": 16, "by DFT, until clearly higher": 1}, "in_PBE0-D3(BJ)": {"bonds_to_the_centre": [{"ligand": "Me", "count": 1, "distances_Å": {"Nb–C": 2.125}, "bond_order": 0.95, "relaxed_force_constant_N_per_m": 220, "ligand's_intrinsic_charge_e": -0.22}, {"ligand": "F", "count": 2, "distances_Å": {"Nb–F": 1.869}, "bond_order": 0.8, "relaxed_force_constant_N_per_m": 415, "ligand's_intrinsic_charge_e": -0.47}, {"ligand": "F", "count": 2, "distances_Å": {"Nb–F": 1.839}, "bond_order": 0.86, "relaxed_force_constant_N_per_m": 459, "ligand's_intrinsic_charge_e": -0.44}], "angles_degrees": {"C–Nb–F": [85, 87, 116, 117], "F–Nb–F": [91, 92, 127, 172]}, "centre's_charge_e": {"intrinsic": 2.04, "Bader": 2.88}, "dipole_moment_D": 1.53, "highest_filled_level_eV": -9.32, "orbital_gap_eV": 6.36, "zero_point_energy_kJ_per_mol": 116.2, "entropy_at_298_K_J_per_mol_K": 379, "strongest_harmonic_infrared_bands_[cm⁻¹,km/mol]": [[647, 37], [670, 189], [711, 76], [729, 149], [744, 228]], "atoms_Å": "Nb 0.000 0.000 0.000; C -0.336 -0.181 -2.090; H 0.357 0.433 -2.661; H -0.265 -1.233 -2.372; H -1.364 0.154 -2.267; F -1.080 -1.519 0.147; F 1.465 -0.883 0.676; F 1.003 1.525 -0.399; F -1.221 1.003 0.944"}}, {"species": "NbF4", "name": "niobium tetrafluoride", "formula": "F4Nb", "spin": "doublet", "⟨S²⟩_in_ωB97M-V": 0.751, "starts_relaxed": {"by the learned potential": 16, "by DFT, until clearly higher": 6}, "in_PBE0-D3(BJ)": {"bonds_to_the_centre": [{"ligand": "F", "count": 4, "distances_Å": {"Nb–F": 1.856}, "bond_order": 0.85, "relaxed_force_constant_N_per_m": 442, "ligand's_intrinsic_charge_e": -0.47}], "angles_degrees": {"F–Nb–F": [100, 130]}, "centre's_charge_e": {"intrinsic": 1.89, "Bader": 2.62}, "centre's_intrinsic_spin_population": 0.93, "dipole_moment_D": 0.0, "highest_filled_level_eV": -6.53, "orbital_gap_eV": 3.97, "zero_point_energy_kJ_per_mol": 21.6, "entropy_at_298_K_J_per_mol_K": 336, "strongest_harmonic_infrared_bands_[cm⁻¹,km/mol]": [[164, 59], [657, 118], [711, 485]], "atoms_Å": "Nb 0.000 0.000 0.000; F 0.040 1.350 -1.274; F -0.853 -0.076 1.647; F 1.773 0.017 0.551; F -0.960 -1.292 -0.924"}}, {"species": "Me", "name": "methyl radical", "formula": "CH3", "smiles": "[CH3]", "spin": "doublet", "⟨S²⟩_in_ωB97M-V": 0.753}], "run_times": ["search over shapes, conformers and spins, with the learned potential OrbMol-v2, 3 runs (4 to 9 atoms): 14 to 38 s each on 4 vCPUs (AMD EPYC).", "PBE0-D3(BJ) relaxations and vibrations, in the DFT code, 3 runs (4 to 9 atoms): 14 to 573 s each on 4 vCPUs (AMD EPYC, Intel Xeon).", "single points in four functionals, with PBE0's charges and bond orders, in the DFT code, 3 runs (4 to 9 atoms): 15 to 96 s each on 4 vCPUs (AMD EPYC).", "PBE0 single points without and with spin–orbit coupling, in the DFT code, 3 runs (4 to 9 atoms): 3 to 21 s each on 4 vCPUs (AMD EPYC).", "CCSD(T) in a triple-zeta basis, and MP2 in a quadruple-zeta one, in the DFT code (9 atoms): 56 s on 16 vCPUs (AMD EPYC).", "CCSD(T) in a triple-zeta basis, and MP2 in a quadruple-zeta one, in the DFT code (5 atoms): 115 s on 8 vCPUs (AMD EPYC).", "CCSD(T) in a triple-zeta basis, and MP2 in a quadruple-zeta one, in the DFT code (4 atoms): 4 s on 4 vCPUs (AMD EPYC).", "PBE0-D3(BJ) single points of the two unrelaxed fragments, in the DFT code (5 atoms): 14 s on 4 vCPUs (AMD EPYC)."]}